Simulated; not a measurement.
{"film": "amorphous In–Sn–Zn oxide (In:Sn:Zn = 1:1:1)", "atoms_in_a_cell": {"In": 20, "Sn": 20, "Zn": 20, "O": 90}, "method": "Plane-wave PAW calculations in our DFT code, on periodic amorphous cells of 52 to 72 metal atoms, which a learned potential quenched and r²SCAN relaxed. The other methods are single points there, and the nuclei are at rest. DD-PBE0 has 1/ε∞ of exact exchange, and HISS is a double range-separated hybrid. DD-RSH-CAM has Thomas and Fermi's range here, counting any filled outer d shells, which isn't fitted to ε(q) as the published method's is. In the gaps that share is 0.256 and that range 1.28 Å⁻¹, while for ε∞ DD-PBE0's share is 1.11 over r²SCAN's ε∞ of the cell. The structures are from the one k-point (¼, ¼, ¼), and the levels and masses from a 2×2×2 mesh that includes Γ. Permittivities are by perturbation theory, with the field on a shifted 2×2×2 mesh in r²SCAN, and at that one k-point in DD-PBE0, which lowered a hybrid's ε∞ by 1% in a cell of InGaZnO₄. The middle of the smooth cutoff is at 540 eV, or 510 in the hybrids and 570 in TASK, and the ageing's trials were at 330.", "film's_making": "The film is modelled by 6 cubic and periodic cells of 150 atoms, with no surface and no hydrogen of their own. They're fully oxidised (In at +3, Sn at +4, Zn at +2), so no cation dopes them, and they have no carriers. A learned potential cooled each from a melt, at 30 K/ps from 1,900 to 700 K, at no pressure. Its cations began mixed at random, and cells so small can't show whether they would separate. 1 more of this film's cells was dropped for beginning to crystallise. r²SCAN relaxed the cells to zero pressure, though a cube keeps a shear stress, mostly of 1 to 2 GPa, and aged them: it put a vacancy (neutral, and +2) or a proton at each O, or a hydride beside each metal atom, relaxed, undid that and relaxed again, and kept forms that were over 0.04 eV lower with no O–O or metal–metal bond. A wider search can still find lower ones. A sputtered or ALD film isn't made so, and its structure may differ.", "definitions": "The gap is from the highest filled level to the lowest empty one. The former is a localised tail state, so it isn't a Tauc gap. An edge's zero is the electrostatic potential within 0.5 Å of the O nuclei, less the free atom's, as a mean. It depends on the PAW datasets, so only changes between films in one method mean anything. Those aren't band offsets, since the zero moves with O's neighbours, as a core level does. The mass is the mean of three at the conduction band's minimum, with no carriers. The ions' part is harmonic and at fixed strain, and one soft mode can raise it greatly, so a film's is its cells' median. A metal atom is bonded to each O within 2.65 Å for In, 2.6 Å for Sn and 2.5 Å for Zn. The number of atoms that a state is spread over is the inverse of the sum of their shares' squares. Bragg strength is the mean of the three largest |⟨exp(ik·r)⟩|², and crystal-like atoms are counted by Steinhardt's q₆, each for the more ordered of the cations and the anions. A cell that passed 0.35 or 25% was dropped.", "known_errors": "The following tests are of the same methods in amorphous In–Ga–Zn oxides, and not in this film. In one cell of InGaZnO₄, Γ alone gave gaps within 0.05 eV (1.1%) of this mesh's in r²SCAN, TASK, HSE06, PBE0, DD-RSH-CAM and G₀W₀, and finer meshes raised r²SCAN's ε∞ by 0.4%. G₀W₀'s gap there, at Γ, was 21% wider from HSE06 than from r²SCAN. Before any ageing, eight cells of InGaZnO₄ that were three times as large had mean gaps at Γ 11 ± 4% narrower in r²SCAN and 7 ± 2% in HSE06 than eight of 168 atoms (with standard errors). So the gap isn't converged in size, probably since a larger cell holds a deeper tail state. In r²SCAN those cells were 1.3 ± 0.8% denser, and their mean bonds 0.1 to 0.2% longer. For ten cells drawn at random across the films, r²SCAN in VASP (at 600 eV, with its own PAW datasets) gave gaps at Γ 1.2 to 2.7% narrower than our DFT code's, and pressures of 0.8 to 1.1 GPa, which our DFT code's stiffnesses turn into 0.8 to 1.2% more volume. With harder datasets, at 750 eV and Γ alone, one of them had −0.6 GPa.", "lab_check": "Measured amorphous oxides with Sn, Si or Mg were compared with the nearest of our films, or with a mean of two. Films with W, Al, Hf or any other added cation weren't checked, nor were any masses, edges or permittivities. Four densities, of In–Si and In–Sn oxides, were 7.2% off in r²SCAN (root mean square), and their changes by 60% of the measured ones, which misses our bars of 5 and 50%. In–Si's three were 5 to 9% too high and In–Sn's 4% too low, but they were measured in different ways. With no bar set, ours were 16 and 21% denser than an ALD Sn–Zn oxide and SnO₂ from solution. The peaks of nine In–O, Sn–O and Zn–O bond lengths were 0.8% off (root mean square), within our bar of 2%. Against six measured gaps of oxides with Sn or Mg, HSE06's were 17 to 45% too narrow (31% on average), which misses our bar of 15%, r²SCAN's 63% and TASK's 36%, while DD-RSH-CAM's were on average 18% too wide. HISS's and DD-PBE0's were 12 and 15% off, either way (root mean squares). No method gave the changes from film to film better than guessing none, though the papers' ways of reading a gap differ by about as much as their films do. A measured gap is an extrapolated onset, which leaves out the tail states that set these.", "cell": 2, "structure_in_r²SCAN": {"cube's_side_Å": 12.3963, "positions_Å": ["In 1.206 7.756 8.695", "In 5.742 3.944 4.969", "In 2.542 7.680 1.385", "In 5.495 10.163 6.121", "In 10.640 10.181 2.722", "In 6.598 0.968 7.334", "In 6.586 10.941 9.569", "In 4.556 11.098 2.624", "In 3.251 6.228 10.792", "In 2.812 1.391 2.258", "In 0.871 1.381 7.319", "In 11.274 1.347 2.201", "In 7.417 5.804 1.702", "In 7.865 11.660 0.982", "In 8.232 4.120 7.641", "In 9.611 0.147 8.826", "In 10.054 5.487 4.585", "In 3.856 0.460 9.043", "In 11.002 11.415 12.153", "In 4.080 7.161 7.291", "Sn 0.715 1.384 11.149", "Sn 3.512 2.979 11.725", "Sn 2.968 5.025 3.814", "Sn 0.587 12.305 4.564", "Sn 6.607 7.335 10.013", "Sn 10.516 6.191 8.429", "Sn 7.387 7.083 6.480", "Sn 8.703 10.551 5.925", "Sn 12.054 9.903 6.240", "Sn 6.491 0.861 4.100", "Sn 2.577 9.131 4.594", "Sn 8.924 8.147 0.052", "Sn 5.184 7.449 3.675", "Sn 9.966 9.305 9.454", "Sn 1.216 4.110 1.330", "Sn 5.082 4.036 9.096", "Sn 0.806 10.965 9.600", "Sn 9.341 1.669 11.957", "Sn 9.877 1.608 5.696", "Sn 5.565 8.781 0.209", "Zn 2.550 10.946 7.045", "Zn 6.445 1.391 10.679", "Zn 3.536 1.578 5.479", "Zn 0.482 6.565 5.478", "Zn 1.382 10.962 1.652", "Zn 0.292 3.224 4.452", "Zn 12.268 6.043 11.479", "Zn 8.685 8.193 3.530", "Zn 8.466 2.938 3.017", "Zn 9.995 4.452 0.891", "Zn 12.012 6.657 2.052", "Zn 0.015 8.938 12.031", "Zn 4.184 12.264 12.216", "Zn 1.296 4.217 9.402", "Zn 10.641 3.632 10.152", "Zn 6.123 2.559 1.222", "Zn 2.522 4.579 6.747", "Zn 7.280 4.192 11.273", "Zn 11.618 3.828 6.970", "Zn 3.450 9.341 10.247", "O 4.986 5.385 3.508", "O 0.833 8.498 5.418", "O 6.443 2.728 3.181", "O 2.261 11.091 4.946", "O 4.761 9.592 4.086", "O 11.893 5.026 0.719", "O 11.899 10.563 4.294", "O 6.764 7.237 12.130", "O 2.838 1.309 10.748", "O 11.411 5.872 6.651", "O 6.134 7.465 8.101", "O 4.274 0.579 3.748", "O 5.230 12.219 10.623", "O 1.831 5.880 2.321", "O 9.107 6.227 0.478", "O 10.184 4.168 8.298", "O 0.678 11.743 11.518", "O 1.437 1.690 5.150", "O 1.066 9.141 10.451", "O 12.338 3.137 2.580", "O 5.136 10.626 0.659", "O 0.176 11.848 6.505", "O 2.251 9.391 2.588", "O 1.238 6.091 10.079", "O 11.590 6.598 3.831", "O 9.172 3.658 11.574", "O 11.323 8.001 8.767", "O 7.192 4.984 6.031", "O 10.654 3.547 5.154", "O 5.110 2.098 8.420", "O 5.266 5.846 10.296", "O 6.614 4.316 0.651", "O 2.700 3.418 2.606", "O 6.876 11.758 5.542", "O 3.314 7.743 9.180", "O 8.598 6.394 7.953", "O 8.508 10.505 8.863", "O 0.690 0.568 9.226", "O 7.331 1.312 0.109", "O 5.444 11.481 7.848", "O 4.389 1.797 0.763", "O 3.682 3.667 5.236", "O 7.027 7.444 2.877", "O 5.563 7.330 5.630", "O 8.289 2.213 6.901", "O 2.779 4.772 0.018", "O 11.406 1.179 0.014", "O 4.628 7.837 1.789", "O 9.606 2.448 1.494", "O 9.936 11.880 1.725", "O 10.092 1.677 10.066", "O 8.850 7.099 5.117", "O 11.104 11.003 9.530", "O 6.551 11.994 2.561", "O 10.447 9.222 11.506", "O 7.095 4.232 9.323", "O 9.427 12.221 6.708", "O 1.119 3.510 7.612", "O 9.079 12.007 11.595", "O 11.210 0.935 4.285", "O 7.490 0.547 9.229", "O 2.865 10.959 9.330", "O 8.932 4.798 2.878", "O 11.220 1.840 7.174", "O 0.594 7.389 0.521", "O 12.114 10.201 1.133", "O 3.203 4.056 9.930", "O 0.864 0.299 2.598", "O 10.823 5.694 10.315", "O 3.605 9.278 6.507", "O 5.654 1.865 5.666", "O 8.531 7.986 10.297", "O 1.989 6.562 7.085", "O 4.382 5.025 7.497", "O 7.586 9.621 0.455", "O 3.202 7.205 4.260", "O 9.834 8.419 1.913", "O 3.586 8.132 11.892", "O 5.418 3.035 10.954", "O 8.975 10.058 4.048", "O 10.227 9.536 6.850", "O 7.337 9.198 6.413", "O 0.942 9.778 7.844", "O 5.709 9.181 10.461", "O 1.323 4.838 4.979", "O 2.896 0.535 7.158", "O 0.160 3.208 10.573", "O 3.027 11.903 1.329", "O 8.488 1.407 4.217", "O 1.681 2.321 0.384"], "greatest_shear_stress_from_being_held_cubic_GPa": 1.2}, "network_in_r²SCAN": {"percent_of_atoms_by_their_number_of_bonds": {"In": {"5": 55, "6": 45}, "Sn": {"5": 25, "6": 75}, "Zn": {"4": 55, "5": 45}, "O": {"2": 1, "3": 50, "4": 49}}, "bonds'_quartiles_Å": {"In–O": [2.116, 2.161, 2.223], "Sn–O": [2.028, 2.059, 2.111], "Zn–O": [1.958, 2.019, 2.081]}, "percent_of_linked_polyhedra_that_share": {"a corner": 74, "an edge": 26, "a face": 0}, "radius_of_a_cell's_widest_void_to_the_nuclei_Å": 2.3, "Bragg_strength": 0.19, "percent_of_crystal-like_atoms": 1, "mean_Bader_charges_e": {"In": 1.95, "Sn": 2.53, "Zn": 1.32, "O": -1.29}}, "edge_states_in_HSE06": {"highest_filled": {"atoms_that_it_is_spread_over": 17, "percent_on": {"In": 2, "Sn": 1, "Zn": 16, "O": 82}}, "lowest_empty": {"atoms_that_it_is_spread_over": 132, "percent_on": {"In": 19, "Sn": 17, "Zn": 12, "O": 52}}}, "warnings_on_these_values": ["permittivities: soft_polar_mode", "DD-PBE0's ε∞: coarse_field_mesh"], "values": {"gap, in eV": {"r²SCAN": 0.85, "TASK": 1.66, "HSE06": 1.93, "HISS": 2.82, "DD-PBE0": 2.68, "DD-RSH-CAM": 3.55}, "valence edge against a reference at the O atoms, in eV": {"r²SCAN": -9.93, "TASK": -10.39, "HSE06": -10.76, "HISS": -11.75, "DD-PBE0": -11.22, "DD-RSH-CAM": -12.1}, "conduction edge against a reference at the O atoms, in eV": {"r²SCAN": -9.08, "TASK": -8.73, "HSE06": -8.83, "HISS": -8.93, "DD-PBE0": -8.53, "DD-RSH-CAM": -8.55}, "electron's effective mass, in m₀": {"r²SCAN": 0.21, "TASK": 0.262, "HSE06": 0.234}, "optical permittivity ε∞": {"r²SCAN": 4.39, "DD-PBE0": 3.92}, "ions' part of the static permittivity": {"r²SCAN": 10.9}, "density, in g/cm³": {"r²SCAN": 6.47}, "mean In–O bond, in Å": {"r²SCAN": 2.179}, "mean Sn–O bond, in Å": {"r²SCAN": 2.075}, "mean Zn–O bond, in Å": {"r²SCAN": 2.036}, "mean number of bonds of In": {"r²SCAN": 5.45}, "mean number of bonds of Sn": {"r²SCAN": 5.75}, "mean number of bonds of Zn": {"r²SCAN": 4.45}, "mean number of bonds of O": {"r²SCAN": 3.48}}, "ageing_in_r²SCAN": {"trials": 400, "distinct_lower_forms_found,_summed_over_their_rounds": 4, "lower_forms_taken": 1, "each_cell's_fall_in_energy_eV": [0.12], "like_trials_afterwards_at_random_sites": 24, "falls_of_over_0.04_eV_in_those": []}, "note_on_the_runs": "A run of the ageing, or of its test, holds up to about 50 relaxations, of which only the longest gives the steps and atoms below. A figure in a warning there is one run's.", "run_times": ["anneals by molecular dynamics, and relaxations with a learned potential, and not DFT, 3 runs (150 atoms): 143 to 735 s each on one shared H100.", "r²SCAN relaxation of the atoms and the volume, in our DFT code, 2 runs (150 atoms): 69 to 72 s each on 16 vCPUs (AMD EPYC, Intel Xeon).", "rough r²SCAN relaxations that age the cell, in our DFT code, 134 runs (149 to 151 atoms): 181 to 2,215 s each on 8 vCPUs (AMD EPYC, Intel Xeon).", "r²SCAN relaxations of the ageing's lower forms, in our DFT code (150 atoms): 100 s on 16 vCPUs (Intel Xeon).", "permittivities by perturbation theory, in r²SCAN and then DD-PBE0, in our DFT code (150 atoms): 72 s on one H100.", "single points in r²SCAN, TASK, HSE06, HISS, DD-PBE0, DD-RSH-CAM, with the search for lower states, in our DFT code (150 atoms): 162 s on one H100.", "effective masses by perturbation theory, in r²SCAN, TASK and HSE06, in our DFT code (150 atoms): 24 s on one H100.", "r²SCAN relaxations that test the cell's ageing, in our DFT code (151 atoms): 1,843 s on 16 vCPUs (Intel Xeon)."]}